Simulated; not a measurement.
{"material": "amorphous SiO₂/largely crystalline HfO₂ with an oxide layer of 75% Sn and 25% Li", "family": "dipole layers between amorphous silica and largely crystalline hafnia", "design": {"dopant": "Sn", "codopant": "Li", "share": 25}, "added_cations_1e14_per_cm2": {"Li": 1.81, "Sn": 5.44}, "method": "Learned potentials made this structure. NEP89 quenched the two films, and PET-MAD relaxed them, and then, with every mass set to 25 u, melted the middle of the stack at 5000 K, held it at 3200 K for 4.5 ps, cooled it to 1400 K in 9 ps and then to 100 K, and relaxed it. r²SCAN at 500 eV (PAW, Γ point, dipole correction) then relaxed it for up to 12 steps, towards 0.12 eV/Å. Atoms tagged 0 stayed where the potentials put them, and those tagged 2 moved as one body. The undoped stacks' and crystalline oxides' values were calculated beforehand in the DFT code, with the same PAW files. A threshold shift is the vacuum step of a blank, which is the same stack with a layer of HfO₂, less this stack's.", "check_against_measurements": "This method missed its check: for six elements, differences between mean shifts were 0.32 V off, where 0.25 was allowed and predicting no change gives 0.44. That supports a large change's direction, and not its size. The other quantities are unchecked. No measured shift was compared for Li. No measured shift was compared for Sn.", "limits": "There is no silicon channel, gate metal or fixed charge, and the layer was put at the interface by hand. The potentials have no explicit long-range electrostatics. PET-MAD's energies favour large dipoles more than r²SCAN's do, so it probably exaggerates differences between layers. The slab's free faces can set its gap. The melt's height is fixed by an assumed volume for each oxide, which the added thickness mostly repeats.", "note": "This is one small glass. Its step scatters from glass to glass by 0.6 to 1.2 V, depending on the layer, so only the mean of many is a prediction. A state's shares are as the DFT code divides it among the atoms, and another division would give other shares.", "zero_of_the_shifts": "The blank only adds HfO₂ to HfO₂, which should shift nothing, yet its vacuum step lies 0.26 ± 0.05 V from that of the stack with no layer, for an unknown cause. So the zero of these shifts is unsure by about that much, and those from the blank were mostly more negative than the measured ones.", "threshold_shift_of_all_cells_V": {"mean": -0.307, "standard_error": 0.076, "cells": 122, "mean_from_the_stack_with_no_layer": -0.059}, "r2SCAN": {"vacuum_step_hafnia_less_silica_eV": -0.333, "slab_gap_eV": 2.909, "highest_filled_state_shares": {"Si": 0.0, "O": 0.96, "Hf": 0.02, "Sn": 0.02, "Li": 0.0}, "lowest_empty_state_shares": {"Si": 0.01, "O": 0.6, "Hf": 0.05, "Sn": 0.33, "Li": 0.0}, "threshold_shift_V": -1.462, "largest_force_left_eV_per_angstrom": 0.073, "dopants": {"Li": {"effective_coordination_number": 3.38, "oxygen_bond_angstrom": 1.967, "share_of_its_oxygens_on_Si": 0.56, "share_of_its_oxygens_on_Hf": 0.33}, "Sn": {"effective_coordination_number": 4.92, "oxygen_bond_angstrom": 2.038, "share_of_its_oxygens_on_Si": 0.14, "share_of_its_oxygens_on_Hf": 0.71}}, "Si_O_Si_bridges": 46, "oxygens_on_one_Si": 4, "O_O_bonds": 0}, "structure_from_the_learned_potentials": {"cell_angstrom": [10.5, 10.5, 29.0], "elements": "Si O O Si O O Si O O O O O O O O O O O Si Si O Si O O O O Si Si O O Si O O Si Si O Si O Si Si O O O O Si Si O O O O O O O Si Si O O O Si Si Si O O Si O O O Si O O O Si O O O O Hf O O O O Hf O O O O Hf O O O O O O Hf O Hf O O Hf O O O O Hf Hf Hf Hf Hf O Hf Hf Hf Hf O Hf Hf Hf O Hf O O O O Hf O Hf O O O O O O O O O O Hf O O Hf O Hf O O O O O O Sn Sn O Sn O Sn Sn Li O O O O O O O Li Sn", "tags": "001001101000110110010000100110111011001001111000011011011100100101110101111211211112112222121222212212221121211121221122111221112212122211222112111111111111111111111", "positions_angstrom": [[9.808, 4.388, 6.096], [6.827, 3.411, 7.89], [5.15, 5.6, 12.372], [0.954, 9.727, 6.543], [6.502, 7.398, 5.547], [4.776, 6.82, 10.064], [2.918, 4.441, 9.238], [2.878, 5.903, 8.452], [8.589, 7.659, 9.837], [0.759, 0.532, 5.558], [5.803, 4.938, 6.099], [9.678, 7.114, 7.551], [6.25, 4.583, 10.192], [4.657, 0.957, 11.674], [9.866, 4.404, 7.711], [2.798, 8.224, 9.182], [9.99, 1.15, 12.082], [4.779, 7.23, 7.384], [6.358, 0.833, 6.531], [8.854, 0.297, 11.301], [8.28, 4.0, 5.702], [10.03, 7.358, 5.988], [0.396, 3.266, 5.603], [7.738, 0.859, 7.43], [6.082, 2.026, 9.864], [0.888, 8.255, 5.862], [6.811, 3.658, 6.293], [9.672, 7.961, 11.027], [0.666, 8.52, 10.652], [4.859, 0.7, 7.247], [0.066, 4.659, 9.185], [2.987, 9.608, 11.324], [10.26, 4.334, 12.868], [3.263, 0.778, 7.682], [5.826, 3.438, 9.134], [3.279, 4.71, 10.803], [3.914, 7.117, 8.728], [10.159, 9.804, 7.565], [6.07, 1.676, 11.44], [6.037, 6.415, 6.742], [4.265, 3.652, 8.709], [9.706, 6.658, 11.937], [7.382, 0.813, 11.776], [1.476, 3.735, 9.101], [3.989, 6.071, 11.319], [0.844, 1.93, 6.408], [7.196, 6.24, 7.901], [6.655, 10.052, 5.55], [10.175, 5.834, 5.421], [2.052, 1.432, 11.735], [0.501, 6.112, 9.572], [2.39, 1.992, 6.971], [2.793, 7.094, 11.702], [3.237, 0.647, 10.954], [7.415, 8.677, 5.944], [8.985, 9.249, 11.741], [9.471, 4.279, 10.369], [3.222, 0.886, 9.327], [9.21, 0.554, 8.077], [8.287, 7.394, 8.319], [0.927, 1.062, 12.855], [6.299, 2.237, 5.687], [8.869, 8.301, 5.3], [2.259, 8.314, 10.766], [10.222, 1.77, 7.608], [7.773, 5.038, 12.3], [6.076, 3.062, 12.335], [6.33, 4.596, 11.803], [7.6, 8.695, 7.587], [9.035, 0.452, 9.681], [2.43, 9.941, 7.211], [9.339, 5.081, 11.803], [10.283, 4.727, 15.905], [9.953, 7.89, 19.098], [6.335, 5.419, 19.917], [6.296, 8.993, 23.689], [6.373, 4.218, 18.135], [0.804, 10.159, 17.722], [2.798, 8.996, 23.69], [6.288, 2.675, 19.575], [9.763, 0.233, 20.059], [2.88, 9.234, 18.217], [8.215, 5.162, 18.126], [4.542, 6.59, 21.686], [0.884, 5.214, 18.2], [10.06, 2.109, 16.297], [4.541, 2.592, 23.262], [9.794, 6.554, 23.647], [1.044, 9.315, 21.877], [2.794, 3.741, 23.7], [9.814, 5.62, 20.161], [6.292, 1.3, 23.633], [4.382, 2.74, 17.782], [2.795, 10.43, 22.157], [1.037, 1.345, 21.677], [6.296, 10.431, 22.16], [4.54, 1.34, 21.677], [7.823, 8.048, 17.743], [9.796, 10.434, 22.163], [9.796, 8.998, 23.695], [10.446, 7.518, 15.876], [4.545, 9.313, 21.871], [8.045, 1.344, 21.681], [4.546, 7.846, 23.267], [0.939, 1.31, 19.557], [8.053, 1.481, 19.544], [1.042, 2.592, 23.267], [2.728, 4.024, 18.508], [6.289, 3.741, 23.69], [1.08, 6.738, 19.569], [8.16, 6.676, 19.49], [9.886, 3.746, 17.79], [8.047, 7.847, 23.268], [6.273, 0.137, 20.05], [6.293, 5.181, 22.166], [2.793, 5.182, 22.173], [4.565, 6.772, 19.552], [2.893, 2.62, 19.948], [1.045, 7.849, 23.272], [9.792, 1.302, 23.638], [6.046, 4.52, 16.099], [2.684, 0.108, 19.813], [4.492, 5.282, 18.139], [9.794, 5.184, 22.174], [8.048, 6.593, 21.685], [8.05, 1.224, 16.153], [8.13, 2.531, 14.563], [4.302, 2.889, 14.799], [8.045, 4.067, 21.88], [8.049, 9.315, 21.875], [2.838, 7.998, 19.863], [2.795, 6.554, 23.643], [2.464, 4.331, 16.482], [2.79, 1.299, 23.628], [1.044, 4.068, 21.885], [6.298, 6.551, 23.638], [6.321, 9.286, 18.449], [6.16, 0.841, 15.687], [4.54, 4.064, 21.875], [8.043, 2.595, 23.267], [9.792, 3.744, 23.699], [4.569, 1.536, 19.569], [2.781, 5.431, 20.038], [1.04, 6.595, 21.689], [4.653, 0.156, 18.006], [1.207, 2.645, 18.086], [7.848, 0.174, 17.991], [9.691, 2.694, 19.539], [9.708, 8.722, 17.257], [1.358, 6.15, 16.178], [2.772, 0.27, 16.218], [9.899, 3.388, 14.515], [7.91, 2.719, 17.579], [0.824, 0.519, 15.701], [4.364, 1.45, 16.195], [6.292, 3.021, 14.404], [6.366, 7.899, 19.862], [1.902, 7.511, 17.664], [1.099, 10.258, 13.807], [0.938, 2.159, 14.108], [3.05, 6.323, 14.996], [4.639, 8.158, 17.978], [9.387, 10.163, 15.813], [1.178, 7.204, 8.427], [4.164, 4.776, 15.574]]}, "structure_after_r2SCAN": {"cell_angstrom": [10.5, 10.5, 29.0], "elements": "Si O O Si O O Si O O O O O O O O O O O Si Si O Si O O O O Si Si O O Si O O Si Si O Si O Si Si O O O O Si Si O O O O O O O Si Si O O O Si Si Si O O Si O O O Si O O O Si O O O O Hf O O O O Hf O O O O Hf O O O O O O Hf O Hf O O Hf O O O O Hf Hf Hf Hf Hf O Hf Hf Hf Hf O Hf Hf Hf O Hf O O O O Hf O Hf O O O O O O O O O O Hf O O Hf O Hf O O O O O O Sn Sn O Sn O Sn Sn Li O O O O O O O Li Sn", "tags": "001001101000110110010000100110111011001001111000011011011100100101110101111211211112112222121222212212221121211121221122111221112212122211222112111111111111111111111", "positions_angstrom": [[9.808, 4.388, 6.096], [6.827, 3.411, 7.89], [5.175, 5.578, 12.368], [0.954, 9.727, 6.543], [6.502, 7.398, 5.547], [4.784, 6.8, 10.055], [2.921, 4.444, 9.24], [2.878, 5.903, 8.452], [8.598, 7.646, 9.837], [0.759, 0.532, 5.558], [5.803, 4.938, 6.099], [9.678, 7.114, 7.551], [6.266, 4.569, 10.192], [4.637, 0.968, 11.665], [9.866, 4.404, 7.711], [2.804, 8.221, 9.19], [9.962, 1.142, 12.055], [4.779, 7.23, 7.384], [6.358, 0.833, 6.531], [8.837, 0.27, 11.288], [8.28, 4.0, 5.702], [10.03, 7.358, 5.988], [0.396, 3.266, 5.603], [7.738, 0.859, 7.43], [6.066, 2.014, 9.846], [0.888, 8.255, 5.862], [6.811, 3.658, 6.293], [9.682, 7.943, 11.031], [0.679, 8.5, 10.66], [4.859, 0.7, 7.247], [0.074, 4.648, 9.181], [3.006, 9.602, 11.319], [10.305, 4.306, 12.83], [3.263, 0.778, 7.682], [5.826, 3.434, 9.133], [3.283, 4.714, 10.803], [3.914, 7.117, 8.728], [10.159, 9.804, 7.565], [6.06, 1.659, 11.419], [6.037, 6.415, 6.742], [4.265, 3.652, 8.709], [9.723, 6.638, 11.937], [7.351, 0.759, 11.731], [1.484, 3.732, 9.096], [4.012, 6.062, 11.327], [0.844, 1.93, 6.408], [7.196, 6.24, 7.901], [6.655, 10.052, 5.55], [10.175, 5.834, 5.421], [2.018, 1.417, 11.657], [0.508, 6.103, 9.566], [2.39, 1.992, 6.971], [2.827, 7.096, 11.71], [3.232, 0.639, 10.935], [7.415, 8.677, 5.944], [8.985, 9.228, 11.737], [9.479, 4.268, 10.356], [3.23, 0.876, 9.315], [9.21, 0.554, 8.077], [8.287, 7.394, 8.319], [0.918, 1.026, 12.791], [6.299, 2.237, 5.687], [8.869, 8.301, 5.3], [2.273, 8.306, 10.778], [10.222, 1.77, 7.608], [7.8, 5.016, 12.292], [6.097, 3.04, 12.314], [6.356, 4.574, 11.803], [7.6, 8.695, 7.587], [9.031, 0.426, 9.672], [2.43, 9.941, 7.211], [9.364, 5.061, 11.795], [10.285, 4.631, 15.818], [9.974, 7.758, 18.948], [6.342, 5.285, 19.768], [6.315, 8.852, 23.543], [6.379, 4.088, 18.001], [0.817, 10.015, 17.578], [2.817, 8.854, 23.545], [6.292, 2.543, 19.436], [9.777, 0.099, 19.906], [2.9, 9.104, 18.08], [8.216, 5.042, 17.987], [4.562, 6.449, 21.541], [0.902, 5.101, 18.067], [10.064, 1.993, 16.206], [4.56, 2.451, 23.117], [9.813, 6.413, 23.502], [1.064, 9.174, 21.732], [2.814, 3.6, 23.555], [9.832, 5.475, 20.002], [6.311, 1.158, 23.488], [4.396, 2.623, 17.646], [2.814, 10.289, 22.012], [1.056, 1.203, 21.532], [6.316, 10.289, 22.015], [4.56, 1.198, 21.531], [7.844, 7.917, 17.605], [9.815, 10.293, 22.018], [9.815, 8.856, 23.55], [10.478, 7.419, 15.744], [4.565, 9.172, 21.726], [8.064, 1.202, 21.536], [4.565, 7.705, 23.122], [0.945, 1.18, 19.428], [8.058, 1.349, 19.409], [1.061, 2.451, 23.122], [2.742, 3.897, 18.376], [6.308, 3.6, 23.545], [1.098, 6.614, 19.438], [8.179, 6.548, 19.35], [9.887, 3.649, 17.708], [8.066, 7.705, 23.122], [6.288, -0.0, 19.898], [6.312, 5.04, 22.021], [2.812, 5.04, 22.027], [4.576, 6.645, 19.412], [2.931, 2.51, 19.819], [1.064, 7.707, 23.127], [9.812, 1.161, 23.492], [6.048, 4.385, 15.953], [2.708, -0.007, 19.658], [4.506, 5.171, 17.982], [9.814, 5.043, 22.028], [8.067, 6.451, 21.54], [8.063, 1.113, 16.028], [8.158, 2.44, 14.444], [4.274, 2.778, 14.675], [8.064, 3.925, 21.735], [8.068, 9.174, 21.73], [2.848, 7.892, 19.731], [2.814, 6.412, 23.498], [2.468, 4.219, 16.351], [2.81, 1.158, 23.483], [1.063, 3.927, 21.74], [6.317, 6.41, 23.492], [6.336, 9.146, 18.31], [6.175, 0.826, 15.521], [4.559, 3.922, 21.73], [8.062, 2.454, 23.122], [9.811, 3.602, 23.554], [4.577, 1.401, 19.429], [2.8, 5.312, 19.889], [1.06, 6.454, 21.544], [4.672, 0.036, 17.832], [1.217, 2.529, 17.975], [7.861, 0.047, 17.838], [9.691, 2.558, 19.416], [9.712, 8.606, 17.117], [1.373, 6.037, 16.053], [2.764, 0.18, 16.086], [9.911, 3.301, 14.436], [7.911, 2.602, 17.453], [0.823, 0.419, 15.606], [4.362, 1.342, 16.062], [6.3, 2.893, 14.403], [6.385, 7.768, 19.72], [1.951, 7.366, 17.526], [1.09, 10.195, 13.696], [0.969, 2.107, 14.039], [3.047, 6.193, 14.836], [4.655, 8.031, 17.849], [9.399, 10.045, 15.671], [1.171, 7.212, 8.427], [4.163, 4.66, 15.445]]}, "run_times": ["melt and quench of 2 cells with the learned potential PET-MAD, 64 runs (165 atoms): 2,043 to 7,352 s each on 4 vCPUs (AMD EPYC, Intel Xeon).", "r²SCAN relaxation, 126 runs (165 atoms): 115 to 735 s each on 16 vCPUs (AMD EPYC, Intel Xeon).", "HSE06 single point, 3 runs (165 atoms): 440 to 572 s each on 16 vCPUs (AMD EPYC)."]}